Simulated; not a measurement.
{"formula": "AgRuVO6", "space_group": "C2/c", "property": "electric field gradients and quadrupole couplings", "method": {"name": "r²SCAN", "program": "dft", "known_error": "In our tests on 74 crystals, none a known magnet or with a U, 83 quadrupole couplings lay typically 10% from the measured ones, but small ones can be far off, and in four salts with nearly degenerate d orbitals Fe's Mössbauer splittings were mostly 1.6 to 3 times too large."}, "notes": ["The gradients are for atoms at rest. Vzz is the tensor's principal value of largest size. A coupling is the size of eQVzz/h, for the isotope's tabulated quadrupole moment Q (Stone, IAEA, INDC(NDS)-0833, 2021). A site's number counts its element's sites in the structure's order.", "The gradients are those of the magnetic state, whose order, uneven filling of the orbitals or slight distortion can give a site a gradient or an asymmetry that the structure's symmetry forbids. Where it makes a site's atoms differ, the largest is given. An NQR line leaves out the hyperfine field of that order, which would split it.", "The remaining notes are on the crystal's structure and ground state.", "r²SCAN can choose the wrong magnetic order, or give one to a crystal that really has none."], "caution": "Some of these results are doubtful; see the notes after them.", "structure": {"cell": {"a": 4.97, "b": 8.825, "c": 9.364, "beta": 91.01}, "sites": [["Ag", "4a", 0, 0, 0], ["Ru", "4e", 0, 0.3541, 0.25], ["V", "4e", 0, 0.684, 0.25], ["O", "8f", 0.1407, 0.4776, 0.8596], ["O", "8f", 0.1828, 0.17, 0.8645], ["O", "8f", 0.1987, 0.2073, 0.3591]], "relaxed_in": "r²SCAN", "starting_structure": "a calculated one from the Alexandria database"}, "values": {"sites": {"Ag": {"Vzz_1e21_V_per_m2": -8.17, "asymmetry": 0.51}, "Ru": {"Vzz_1e21_V_per_m2": 0.91, "asymmetry": 0.8, "isotope": "101Ru", "quadrupole_coupling_size_MHz": 10.1, "highest_NQR_line_MHz": 2.77}, "V": {"Vzz_1e21_V_per_m2": -4.05, "asymmetry": 0.44, "Vzz_axis": "towards a neighbouring O", "isotope": "51V", "quadrupole_coupling_size_MHz": 5.09, "highest_NQR_line_MHz": 1.07}, "O1": {"Vzz_1e21_V_per_m2": 5.36, "asymmetry": 0.7, "isotope": "17O", "quadrupole_coupling_size_MHz": 3.32, "highest_NQR_line_MHz": 0.921}, "O2": {"Vzz_1e21_V_per_m2": 6.13, "asymmetry": 0.76, "isotope": "17O", "quadrupole_coupling_size_MHz": 3.79, "highest_NQR_line_MHz": 1.04}, "O3": {"Vzz_1e21_V_per_m2": 4.14, "asymmetry": 0.95, "isotope": "17O", "quadrupole_coupling_size_MHz": 2.56, "highest_NQR_line_MHz": 0.683}}}, "ground_state": {"method": "r²SCAN", "program": "dft", "energy_above_hull_meV_per_atom": 66, "magnetic_order": "antiferromagnetic", "kind_of_order_is_decided_in_this_method": false}, "notes_on_the_results": {"notes": ["By Löwdin's projections, V's d orbitals hold 3.16 electrons, and dxy + dx²−y² − (dxz + dyz)/2 − dz² is −0.07, with z along the axis of Vzz. These counts move charge from anions to cations, so they compare only between sites with like neighbours, and to about 0.03 electron. A positive imbalance makes Vzz more positive, but uneven p orbitals, which aren't counted, often outweigh it.", "Where the asymmetry is near 1, Vzz's sign and axis say little.", "The remaining notes are on the crystal's structure and ground state.", "The crystal's relaxation began in space group P-31c with 18 atoms in the primitive cell, and didn't keep that symmetry.", "The magnetic order is undecided, since the states that were compared may fill their orbitals differently.", "Against the structure on which the magnetic orders were first compared, the lowest one's relaxation strains the crystal by up to 1.6% and shifts atoms by up to 0.20 Å.", "Without a U, the gap in r²SCAN of a compound with moments on an open d shell can be several times too narrow.", "The ground state leaves out spin–orbit coupling, which is strong on Ru, and can change or remove the moments, and with them the order and any gap."]}, "run_times": {"this_property": ["r²SCAN single point with electric field gradients, 2 runs (36 atoms, spin-polarised): 2.2 min (144 k-points) and 2.7 min (270 k-points) on 16 vCPUs (AMD EPYC).", "r²SCAN single point (36 atoms, 300 k-points, spin-polarised): 3.1 min on 16 vCPUs (AMD EPYC).", "Together these used 2.1 vCPU-hours."]}}